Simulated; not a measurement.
{"formula": "InCrBr2F", "space_group": "P4/mmm", "property": "band gap", "method": {"name": "HSE06, without phonons or spin–orbit coupling", "program": "dft", "known_error": "In our tests on 44 magnetic insulators of 3d metals, HSE06 missed the measured gap, mostly an edge of absorption, by 0.7 eV on average, and was usually too wide."}, "notes": ["Whether the gap is direct is judged in the zone of the magnetic cell, which is twice as large as the crystal's primitive cell and folds its bands.", "HSE06 can hold up moments and open a false gap in a compound that is really a metal, as many with one d electron or a mixed valence are.", "HSE06 with spin–orbit coupling isn't set up here for magnets.", "Spin–orbit coupling, which is left out, may change this gap.", "The remaining notes are on the crystal's structure and ground state.", "r²SCAN+U+rVV10 can choose the wrong magnetic order, or give one to a crystal that really has none."], "caution": "The crystal's structure or ground state is in some doubt; see the notes after the results.", "values": {"band_gap_eV": 0.97, "gap_type": "indirect", "least_direct_gap_eV": 1.87, "band_gap_with_spin_orbit_eV": null, "sizes_of_the_largest_moments_within_atomic_spheres_μB": {"Cr": 3.07}}, "structure": {"cell": {"a": 5.468, "c": 3.903}, "sites": [["In", "1a", 0, 0, 0], ["Cr", "1d", 0.5, 0.5, 0.5], ["Br", "2e", 0, 0.5, 0.5], ["F", "1c", 0.5, 0.5, 0]], "relaxed_in": "r²SCAN+U+rVV10 (U = 1 eV on Cr)", "starting_structure": "a calculated one from the Alexandria database"}, "ground_state": {"method": "r²SCAN+U+rVV10", "program": "dft", "energy_above_hull_meV_per_atom": 26, "band_gap_eV": 0.0, "magnetic_order": "antiferromagnetic"}, "notes_on_the_results": {"notes": ["The structure was relaxed as a metal's, since r²SCAN+U+rVV10 leaves it no gap.", "The remaining notes are on the crystal's structure and ground state.", "The lowest calculated mixture of competing phases rests on the fitted energy of Cr, with which that metal's compounds are usually off by 0.1 eV for each of its atoms, and seldom by over 0.3. Alloys and other metal-rich compounds of Cr are left out in r²SCAN+U+rVV10, and one of them might lower the mixture.", "The Cr ions lie on a symmetry axis and, by a rough count from the net moment, may have their d level partly filled, and no run started from a Jahn–Teller distortion that alternates from ion to ion. So r²SCAN+U+rVV10 could have missed a gap that needs such a distortion, or an order of the orbitals or charges.", "The crystal comes out as a metal with its U, which suits insulators: a U favours moments, and an order of charges or orbitals that would open a gap can be missed."]}, "run_times": {"this_property": ["HSE06 single point, 2 runs (10 atoms, 64 k-points, spin-polarised): 34 to 44 s each on 16 vCPUs (Intel Xeon).", "PBEsol+U single point, 2 runs (10 atoms, 18 k-points, spin-polarised): 6 to 9 s each on 4 vCPUs (Intel Xeon).", "PBEsol+U search for the lowest filling of the orbitals (10 atoms, 18 k-points, spin-polarised, light settings): 8 s on 4 vCPUs (Intel Xeon).", "HSE06 single point with band energies (10 atoms, 64 k-points, bands at 3 k-points, spin-polarised): 43 s on 16 vCPUs (Intel Xeon).", "Together these used 34 vCPU-minutes."]}}